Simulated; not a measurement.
{"formula": "C30H28S2", "space_group": "P-1", "property": "relaxed structure and formation energy", "method": {"name": "r²SCAN+rVV10", "program": "dft", "known_error": "On molecular and organic crystals with hydrogen in our tests, none with a Hubbard U, it put 14 formation energies 0.1 eV per atom below their measured enthalpies, and made volumes 5% too small, on average. Its competing phases and elements may have used any of our builds. Put on one zero, their energies agreed within 0.13 meV per atom in nine of ten, but about one magnetic run in fifty ended in another state."}, "notes": ["The hull is built from a list of measured and predicted phases of these elements, in the same method. Most of those were relaxed by a learned potential and then loosely by DFT, which in a few left the potential's cell as it was.", "The formation energy leaves out zero-point energy, which matters with so much hydrogen.", "The cohesive energy is relative to free atoms, and not to free molecules.", "An organic compound can lie far above the hull and still keep, since its bonds change only over high barriers.", "The groups are judged by their atoms' distances, and leave out bonds to metals.", "A label such as C1 counts that element's sites, in the structure's order.", "The formation energy is relative to graphite, H₂ molecules and orthorhombic S₈.", "Our list of phases has no other structure of this formula, so none was compared.", "In a crystal of molecules, the gap in r²SCAN+rVV10 was typically 35 to 45% narrower than by G₀W₀ in our tests."], "structure": {"cell": {"a": 6.061, "b": 7.58, "c": 12.844, "alpha": 101.76, "beta": 95.16, "gamma": 96.43}, "sites": [["C", "2i", 0.0053, 0.0703, 0.1565], ["C", "2i", 0.0298, 0.6453, 0.724], ["C", "2i", 0.0646, 0.5327, 0.3299], ["C", "2i", 0.092, 0.2475, 0.2063], ["C", "2i", 0.1055, 0.3148, 0.9148], ["C", "2i", 0.1495, 0.6859, 0.3729], ["C", "2i", 0.1618, 0.0208, 0.4136], ["C", "2i", 0.2041, 0.0087, 0.826], ["C", "2i", 0.244, 0.7207, 0.7089], ["C", "2i", 0.2525, 0.8635, 0.4201], ["C", "2i", 0.2935, 0.207, 0.8767], ["C", "2i", 0.3282, 0.8984, 0.7592], ["C", "2i", 0.4089, 0.2978, 0.7959], ["C", "2i", 0.4654, 0.2151, 0.9735], ["C", "2i", 0.4675, 0.9076, 0.4812], ["H", "2i", 0.028, 0.695, 0.1501], ["H", "2i", 0.0006, 0.0301, 0.3734], ["H", "2i", 0.0337, 0.2696, 0.9814], ["H", "2i", 0.1061, 0.991, 0.1045], ["H", "2i", 0.1718, 0.4582, 0.943], ["H", "2i", 0.2569, 0.304, 0.1931], ["H", "2i", 0.2954, 0.2895, 0.7235], ["H", "2i", 0.3418, 0.6396, 0.656], ["H", "2i", 0.3924, 0.1506, 0.0333], ["H", "2i", 0.3916, 0.8526, 0.0503], ["H", "2i", 0.4636, 0.4415, 0.8315], ["H", "2i", 0.4926, 0.9524, 0.7436], ["H", "2i", 0.4432, 0.7631, 0.2271], ["H", "2i", 0.4726, 0.6434, -0.0113], ["S", "2i", 0.3309, 0.2159, 0.4796]], "relaxed_in": "r²SCAN+rVV10", "before_relaxation": {"source": "a measured one from the Crystallography Open Database", "space_group": "P-1", "cell": {"a": 6.216, "b": 7.604, "c": 13.211, "alpha": 102.29, "beta": 93.69, "gamma": 97.02}, "sites": [["C", "2i", 0.0135, 0.0662, 0.1627], ["C", "2i", 0.016, 0.6499, 0.7182], ["C", "2i", 0.078, 0.5316, 0.3342], ["C", "2i", 0.1012, 0.2438, 0.2115], ["C", "2i", 0.1045, 0.3194, 0.9118], ["C", "2i", 0.1585, 0.6838, 0.3751], ["C", "2i", 0.1752, 0.021, 0.4171], ["C", "2i", 0.1903, 0.0119, 0.8184], ["C", "2i", 0.2216, 0.7246, 0.7001], ["C", "2i", 0.2603, 0.8639, 0.4224], ["C", "2i", 0.2832, 0.2092, 0.8704], ["C", "2i", 0.3076, 0.9022, 0.7495], ["C", "2i", 0.3979, 0.303, 0.7922], ["C", "2i", 0.4491, 0.2091, 0.9618], ["C", "2i", 0.4676, 0.9076, 0.4816], ["H", "2i", 0.0098, 0.6898, 0.1445], ["H", "2i", 0.0382, 0.0213, 0.3809], ["H", "2i", 0.0421, 0.2713, 0.9683], ["H", "2i", 0.0953, 0.9962, 0.115], ["H", "2i", 0.1669, 0.447, 0.9381], ["H", "2i", 0.2409, 0.2928, 0.197], ["H", "2i", 0.2972, 0.2918, 0.7302], ["H", "2i", 0.3044, 0.6536, 0.6535], ["H", "2i", 0.3771, 0.1489, 0.0117], ["H", "2i", 0.4322, 0.8564, 0.0643], ["H", "2i", 0.4435, 0.4319, 0.8243], ["H", "2i", 0.4487, 0.9502, 0.7362], ["H", "2i", 0.4741, 0.755, 0.2278], ["H", "2i", 0.4919, 0.6654, 0.0038], ["S", "2i", 0.3389, 0.2164, 0.4816]]}}, "values": {"formation_energy_eV_per_atom": 0.035, "energy_above_hull_meV_per_atom": 185, "cohesive_energy_eV_per_atom": 5.01, "band_gap_eV": 2.81, "gap_is_direct": true, "least_direct_gap_eV": 2.81, "density_g_per_cm3": 1.32, "volume_Å3_per_atom": 9.5, "magnetic_order": "none", "covalent_groups_of_non_metals_per_formula_unit": {"C30H28S2": 1}, "dimensions_of_bonding": 0, "is_polar": false, "nearest_neighbours_Å": {"C–H": 1.08, "C–C": 1.21, "C–S": 1.72}, "neighbours": {"C1, C4, C9 and C12": "1 H at 1.08 to 1.09 Å and 2 C at 1.39 to 1.40 Å (C–C–C 121 to 122°)", "C2 and C10": "3 C at 1.38 to 1.43 Å", "C3 and C6": "2 C (1 at 1.21 and 1 at 1.41 to 1.42 Å) (178° apart)", "C5, C13 and C14": "3 H at 1.09 Å and 1 C at 1.53 to 1.54 Å", "C7": "1 H at 1.08 Å, 1 C at 1.38 Å and 1 S at 1.72 Å (C–C–S 114°)", "C8": "3 C (2 at 1.40 and 1 at 1.53 Å)", "C11": "4 C (3 at 1.53 and 1 at 1.54 Å)", "C15": "2 C at 1.38 and 1.43 Å (114° apart) and 1 S at 1.72 Å", "H1, H2, H3, H4, H5, H6, H7, H8, H9, H10, H11, H12, H13 and H14": "1 C at 1.08 to 1.09 Å", "S": "2 C at 1.72 Å (91° apart)"}, "lowest_mixture_of_other_formulas": [{"formula": "CH4", "space_group": "I-43m", "share_of_atoms": 0.583, "formation_energy_eV_per_atom": -0.258, "structure_is_from": "the Materials Project"}, {"formula": "C", "share_of_atoms": 0.383}, {"formula": "S", "share_of_atoms": 0.033}], "energy_above_that_mixture_meV_per_atom": 185}, "measured": ["Measured at 120 K: a = 6.216 Å, b = 7.604 Å, c = 13.211 Å, α = 102.29°, β = 93.69° and γ = 97.02° (Coombs et al., RSC Advances, 2012; COD 7238459). The relaxed volume is 5.4% smaller. In the measured cell, the relaxed fractional coordinates put every atom but H within 0.19 Å of its measured place, and every H within 0.30 Å. A measured place of H is often rough, above all where it was found with X-rays, which hardly see H and put it too near the atom that it is bonded to.", "Measured: volume 9.23 Å³/atom (123 K, diffraction)."], "notes_on_the_results": {"notes": ["DFT reaches this structure both by itself and after a learned potential has taken the relaxation's first steps. No distortion of lower symmetry was looked for, except any that an order of spins or orbitals brings, so the crystal may be unstable against one.", "Its volume ends 5% smaller than in the measured structure from which it began. The calculation leaves out thermal and zero-point expansion.", "The strongest bonds, judged by their lengths, form separate C₃₀H₂₈S₂ groups, and the shortest contact between those is H–H at 2.13 Å. Between atoms other than H it is C–C at 3.13 Å.", "No moments survive from a start with parallel spins.", "The band gap is direct, at the zone-boundary point k = (0, 0, 0.5). Here k is in the reciprocal axes of the conventional cell."]}, "run_times": {"relaxation_and_ground_state": ["The learned potential PET-MAD, first guess at the structure, which DFT may not use (60 atoms): 35 s on 4 vCPUs (Intel Xeon).", "r²SCAN+rVV10 single point, 2 runs (60 atoms, 18 k-points, spin-polarised): 10 to 13 s each on 16 vCPUs (AMD EPYC).", "r²SCAN+rVV10 relaxation, 4 runs (60 atoms): from 6 s (18 k-points, 2 steps) to 29 s (18 k-points, 13 steps) on 16 vCPUs (AMD EPYC), summing to 70 s.", "r²SCAN+rVV10 single point with band energies, 2 runs (60 atoms, 18 k-points): 24 s (bands at 103 k-points) and 28 s (bands at 48 k-points) on 16 vCPUs (AMD EPYC).", "Together these used 41 vCPU-minutes."]}}